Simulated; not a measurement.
{"fragment": "Ni", "formula": "Ni", "face": "Ni₂Al₃(10-11)", "about": "Part of a network of reactions for the thermal atomic layer deposition of Ni2Al3 on itself. The slab was cut from the crystal at rev-vdW-DF2's lattice (a = 4.023, c = 4.895 Å), and is 8.5 Å thick, with its lowest 56% of atoms held and Al outermost. In rev-vdW-DF2 it had the lowest surface energy of 27 endings of 9 low-index faces that aren't polar, each in its smallest cell, at chemical potentials midway between those of the film's equilibria with its two neighbouring solids. In rev-vdW-DF2's tests of this slab with Cl, CO and an adatom, a finer k-mesh than the energies' moved an energy of adsorption by up to 0.01 eV (0.9%), a wider cell (where the site was the same) by 0.01 eV (0.9%), and more held layers by 0.04 eV (2.9%), where the percentages are of those energies' mean size.", "method": "Plane-wave PAW DFT. rev-vdW-DF2 made the structures and vibrations, from starts that learned potentials proposed, and r²SCAN+rVV10, optB88-vdW and RPBE are single points on those structures. optB88-vdW is close kin to rev-vdW-DF2, so their agreement shows little, and RPBE has no dispersion, so it binds large fragments too weakly. A star marks what is adsorbed. Each fragment is alone in its cell on a clean face, where a film that grows is crowded and rough. Energies are electronic, with no zero-point energy unless they say so. The slab is Al60Ni30, with its lowest 50 atoms held, in a cell of 1.21 nm² by 22.5 Å, with a dipole correction. Its k-mesh is 2×2 shifted for structures and 3×3 for energies, which are extrapolated from a Gaussian smearing of 0.2 eV. Each energy had a search for lower electronic states. rev-vdW-DF2's also tested for a magnet, and the other methods have spin only where it found one. Free molecules and solids were relaxed in rev-vdW-DF2 too, in cells and meshes of their own, and each method has one cutoff for them and the slab. Atoms count as bonded within 1.22 times the sum of their covalent radii plus 0.1 Å, and hollows of different stacking aren't told apart. Wavenumbers are with the slab held still, so by the reduced mass the stretch of a bond to one of its atoms is too low, by up to about half where that atom is much the lighter.", "search": "The learned potential PET-MAD relaxed 32 starts, which were made by docking it at random sites. Another learned potential relaxed 48 more starts. DFT relaxed 3 of the proposed structures.", "known_errors": ["Against 9 binding energies of H, O and small molecules on Ru, Rh and Ir, derived from measurements, the mean absolute error was 0.33 eV (29% of the mean size) in rev-vdW-DF2, 0.49 (43%) in r²SCAN+rVV10, 0.33 (29%) in optB88-vdW and 0.29 (25%) in RPBE. In rev-vdW-DF2, all of them were too strong. RPBE's error is mostly that of NH₃ and two alkanes, which it binds too weakly or not at all. In rev-vdW-DF2, 7 differences between them of over 0.2 eV (0.61 on average) were 25% off, and 100% had the right sign. So rev-vdW-DF2 missed our pass mark (0.2 eV and 25%, with differences under 50% off and 85% right in sign). Trends between faces are barely tested. No measured case had a halogen, a precursor or a large ligand, or was on Mo or a compound.", "A random 75 early fragments were searched again, about three times as hard and from another seed. In rev-vdW-DF2 that found a state over 0.1 eV lower (3% of a mean formation energy) in 6 of them, by at most 0.8 eV. The larger ones among them had had about 50 to 65 starts on PET-MAD, where later ones have 112."], "formation_energy_eV": {"reaction": "Ni(solid) → Ni*", "rev-vdW-DF2": -0.06, "r²SCAN+rVV10": 0.2, "optB88-vdW": -0.13, "RPBE": -0.2, "range": "0.40 eV, 271% of their mean size (0.33 eV without RPBE)", "signs": "differ"}, "in_rev-vdW-DF2": {"bonded": "Ni to 4 Al", "bonds_to_the_slab_Å": {"Ni1–Al(s)": [2.32, 2.34, 2.37, 2.37]}, "bader_charge_e": -1.87, "work_function_eV": {"clean": 3.87, "with_it": 3.97}, "largest_move_of_a_slab_atom_Å": 0.23, "wavenumbers_cm-1": "156 167 194", "poses_and_their_eV_above_it_on_the_structures_mesh": [["Ni to 4 Al", 0.0], ["Ni to 4 Al", 0.27], ["Ni to 4 Al and 1 Ni", 0.32]], "structure_Å": "Ni1 0.00 0.00 1.40; Al(s) 1.65 -1.00 0.03; Al(s) -1.66 0.98 0.03; Al(s) 0.99 1.66 0.08; Al(s) -0.99 -1.66 0.12"}, "run_times": ["a search for a fragment's poses with the learned potential PET-MAD (91 atoms): 47 s on 16 vCPUs (AMD EPYC).", "relaxations with a learned potential, and not DFT (91 atoms): 5 s on one shared H100.", "rev-vdW-DF2 relaxation of a slab, 4 runs (90 to 91 atoms): 31 to 369 s each on 16 vCPUs (AMD EPYC, Intel Xeon).", "rev-vdW-DF2 single point on a slab, with a search for lower electronic states, 3 runs (90 to 91 atoms): 27 to 525 s each on 16 vCPUs (AMD EPYC, Intel Xeon).", "r²SCAN+rVV10 single point on a slab, with a search for lower electronic states, 2 runs (90 to 91 atoms): 115 to 217 s each on 16 vCPUs (AMD EPYC).", "optB88-vdW single point on a slab, with a search for lower electronic states, 2 runs (90 to 91 atoms): 38 to 44 s each on 16 vCPUs (AMD EPYC).", "RPBE single point on a slab, with a search for lower electronic states, 2 runs (90 to 91 atoms): 35 to 39 s each on 16 vCPUs (AMD EPYC).", "rev-vdW-DF2 force constants of an adsorbate by finite differences in the DFT code (91 atoms): 124 s on 16 vCPUs (Intel Xeon)."]}